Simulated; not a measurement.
{"formula": "Ba4PtAs", "space_group": "I4/mcm", "property": "magnetic moments under pressure", "method": {"name": "r²SCAN, from cells of slightly less and more volume with the shape and atoms relaxed, at 0 K", "program": "dft", "known_error": "In our tests of r²SCAN on three strongly magnetic metals, the net moment's fall with pressure was within 12% of the measured one in two of them, but three times too small in YFe₂, and in 29 crystals whose d ln m/d ln V was 1 or more, another meta-GGA found no magnetic order in half, and typically differed by a factor of two in the rest."}, "notes": ["The values leave out spin–orbit coupling.", "The remaining notes are on the crystal's structure and ground state.", "r²SCAN can give a metal moments that are too large, or that the real one lacks, and can choose the wrong order."], "values": {"log_moment_slope_with_log_volume": 0.54, "hydrostatic_bulk_modulus_GPa": 24.9}, "structure": {"cell": {"a": 7.805, "c": 15.665}, "sites": [["Ba", "16l", 0.2183, 0.7183, 0.1244], ["Pt", "4d", 0, 0.5, 0], ["As", "4a", 0, 0, 0.25]], "relaxed_in": "r²SCAN", "starting_structure": "a calculated one from the Alexandria database"}, "ground_state": {"method": "r²SCAN", "program": "dft", "energy_above_hull_meV_per_atom": 76, "magnetic_order": "ferromagnetic"}, "notes_on_the_results": {"notes": ["With 2% less and more volume (steps of 0.02 in ln V), and the shape and atoms relaxed, in the same magnetic order, the pressure changes by +0.53 and −0.47 GPa, which is a bulk modulus of 24.9 GPa. Each 1% of volume changes a by 0.37% and c by 0.25%.", "The integral of the spin density's size, which is 0.17 μB per atom, changes by −1.26% when squeezed and by +0.89% when stretched, so d ln m/d ln V is 0.54. The net moment changes by +0.033 and −0.025 μB per formula unit."]}, "run_times": {"this_property": ["r²SCAN relaxation in a fixed cell, 5 runs (12 atoms, 200 k-points, spin-polarised): from 30 s (1 step) to 67 s (4 steps) on 16 vCPUs (Intel Xeon), summing to 3.7 min."]}}